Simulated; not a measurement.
{"step": "TiCp2* → Ti(cyclo[CCHCHCHCH])(Cp)* + H*", "abbreviations": {"Cp": "cyclopentadienyl, C5H5"}, "face": "Ti₅Si₃(0001)", "about": "Part of a network of reactions for the thermal atomic layer deposition of Ti5Si3 on itself. The slab was cut from the crystal at rev-vdW-DF2's lattice (a = 7.444, c = 5.105 Å), and is 7.7 Å thick, with its lowest 53% of atoms held and Si and Ti outermost. In rev-vdW-DF2 it had the lowest surface energy of 13 endings of 3 low-index faces that aren't polar, each in its smallest cell, at chemical potentials midway between those of the film's equilibria with its two neighbouring solids. It's a magnet in rev-vdW-DF2, with up to 0.3 μB on an atom, and the learned potentials that proposed its structures take no spin. In rev-vdW-DF2's tests of this slab with Cl, CO and an adatom, a finer k-mesh than the energies' moved an energy of adsorption by up to 0.005 eV (0.2%), and more held layers by 0.08 eV (3.8%), where the percentages are of those energies' mean size. The moments lie in the slab's held underside, and the calculated crystal has none. They vary by a few μB a cell with the method and the k-mesh, at little cost in energy. r²SCAN+rVV10 would make the clean slab a stronger magnet, and 10 meV an atom lower than without spin, but that state isn't used.", "method": "Plane-wave PAW DFT in our DFT code. rev-vdW-DF2 made the structures and vibrations, from starts that learned potentials proposed, and r²SCAN+rVV10, optB88-vdW and RPBE are single points on those structures. optB88-vdW is close kin to rev-vdW-DF2, so their agreement shows little, and RPBE has no dispersion, so it binds large fragments too weakly. A star marks what is adsorbed. Each fragment is alone in its cell on a clean face, where a film that grows is crowded and rough. Energies are electronic, with no zero-point energy unless they say so. The slab is Ti54Si36, with its lowest 48 atoms held, in a cell of 1.44 nm² by 25 Å, with a dipole correction. Its k-mesh is 2×2 shifted for structures and 2×2 shifted for energies, which are extrapolated from a Gaussian smearing of 0.2 eV. Each energy had a search for lower electronic states. rev-vdW-DF2's also tested for a magnet, and the other methods have spin only where it found one. Wavenumbers are with the slab held still, so by the reduced mass the stretch of a bond to one of its atoms is too low, by up to about half where that atom is much the lighter. Reactants and products are each at their lowest found, and apart, from runs that aren't among those timed here. Atoms count as bonded within 1.22 times the sum of their covalent radii plus 0.1 Å, and hollows of different stacking aren't told apart.", "search": "The learned potential PET-MAD began 18 scans and 40 guesses with the bonds half made, and refined the lowest, which it also tried at 24 other places. Another learned potential climbed from 32 copies of the lowest tops. DFT tried 3 of the lowest paths, and a lower one may exist. Moves between sites and conformers are taken to be faster than the step. One calculator jumped between all these structures, which is the likely cause of any warning on its trajectory's energy.", "known_errors": ["Against 15 barriers of small molecules on Ru, Rh, Ir and NiAl, derived from measurements (three are those of functionals that match molecular beams, one of them RPBE), the mean absolute error was 0.41 eV (46% of the mean size) in rev-vdW-DF2, 0.50 (55%) in r²SCAN+rVV10, 0.35 (39%) in optB88-vdW and 0.16 (18%) in RPBE. On average rev-vdW-DF2 put the 7 from the gas 0.56 eV (77%) too low, the 5 splittings on the surface 0.29 eV (31%) too low and the 3 recombinations 0.28 eV (22%) too high. In rev-vdW-DF2, 29 differences between them of over 0.2 eV (0.87 on average) were 58% off, and 86% had the right sign. So rev-vdW-DF2 missed our pass mark (0.2 eV and 25%, with differences under 50% off and 85% right in sign). RPBE met it. Trends between faces are barely tested. No measured case had a halogen, a precursor or a large ligand, or was on Mo or a silicide.", "In all 26 whole reactions that were checked against tabulated enthalpies (of metal halides, carbonyls and RuO₄), all four methods put the way from the gaseous precursor to the film too far uphill, by a mean 1.6 to 1.9 eV a molecule (47% to 57% of the mean size). Their spread doesn't show this error, and how it's shared among the steps is unknown.", "A random 162 steps were searched again on PET-MAD alone, about three times as hard and from another seed. In rev-vdW-DF2 its top was over 0.1 eV lower (about 14% of a typical barrier) in 24, and that much higher in 11. Only 10 of the lower ones were converged saddles that lead to the products, and those were at most 0.5 eV lower.", "As a test of the program alone, VASP made r²SCAN+rVV10 single points on the same structures for 1099 steps of smaller fragments without spin. Its barriers differed from our DFT code's by a mean 0.004 eV (0.6% of their mean size), and by at most 0.03."], "outcome": "The top is a saddle that was converged on DFT's forces, with a negative curvature along its mode. DFT relaxations from its two sides gave the structures before and after it. Those could stop at 0.05 eV/Å, so either may be a shelf and no true minimum.", "top_above_the_reactants_eV": {"rev-vdW-DF2": 0.76, "r²SCAN+rVV10": 0.68, "optB88-vdW": 0.78, "RPBE": 0.55, "range": "0.23 eV, 33% of their mean size (0.10 eV without RPBE)"}, "reaction_energy_eV": {"rev-vdW-DF2": -1.16, "r²SCAN+rVV10": -1.19, "optB88-vdW": -1.13, "RPBE": -1.44, "range": "0.31 eV, 25% of their mean size (0.06 eV without RPBE)", "signs": "agree"}, "rates": {"about": "By transition-state theory, at kT/h over the highest in free energy of the top and the two sides, with no tunnelling, diffusion or count of equivalent paths. Where two fragments meet, a constant is per site, and is to be multiplied by both coverages. The adsorbate's atoms vibrate harmonically on a rigid slab, with imaginary modes and those under 50 cm⁻¹ raised to that, which understates the entropy of what is loosely bound.", "°C": [200, 300, 400], "forward": {"rev-vdW-DF2_zero_point_change_to_the_top_eV": -0.02, "rev-vdW-DF2_prefactor_over_the_top_at_300_°C_per_s": "5.0e+12", "log10_rate_constant_per_s": {"rev-vdW-DF2": [4.8, 6.2, 7.1], "r²SCAN+rVV10": [5.7, 6.9, 7.7], "optB88-vdW": [4.6, 6.0, 7.0], "RPBE": [7.1, 8.1, 8.7], "range": [2.5, 2.1, 1.7], "range_without_RPBE": [1.1, 0.9, 0.7]}}, "backward": {"rev-vdW-DF2_zero_point_change_to_the_top_eV": -0.1, "rev-vdW-DF2_prefactor_over_the_top_at_300_°C_per_s": "1.2e+12", "log10_rate_constant_per_s": {"rev-vdW-DF2": [-7.4, -4.0, -1.6], "r²SCAN+rVV10": [-6.9, -3.5, -1.2], "optB88-vdW": [-7.2, -3.8, -1.4], "RPBE": [-8.1, -4.5, -2.0], "range": [1.2, 1.0, 0.8], "range_without_RPBE": [0.5, 0.5, 0.4]}}}, "in_rev-vdW-DF2": {"apart": {"TiCp2*": "Ti to 3 Si and 3 Ti; C to 1 Ti (×4); C to 3 Ti (×2)", "Ti(cyclo[CCHCHCHCH])(Cp)*": "Ti to 3 Si and 4 Ti; C to 1 Si and 2 Ti; C to 1 Ti (×3); C to 2 Ti", "H*": "H to 3 Ti"}, "along_the_path": {"before": {"eV_against_the_top_on_the_structures_mesh": -0.28, "parting_C2–H3_Å": 1.13, "bonded": "Ti to 1 Si and 2 Ti; C to 1 Ti (×3); H to 1 Ti (×2); C to 3 Ti"}, "top": {"eV_against_the_top_on_the_structures_mesh": 0.0, "parting_C2–H3_Å": 1.48, "bonded": "Ti to 1 Si and 2 Ti; C to 1 Ti (×3); H to 1 Ti (×2); C to 3 Ti"}, "after": {"eV_against_the_top_on_the_structures_mesh": -1.34, "parting_C2–H3_Å": 2.92, "bonded": "Ti to 1 Si and 2 Ti; C to 1 Ti (×3); H to 3 Ti; C to 3 Ti; H to 1 Ti"}}, "at_the_top": {"bonds_to_the_slab_Å": {"Ti1–Si(s)": [2.47], "Ti1–Ti(s)": [3.3, 3.31], "C2–Ti(s)": [2.15], "H3–Ti(s)": [1.85], "C12–Ti(s)": [2.2], "C18–Ti(s)": [2.19], "C20–Ti(s)": [2.33, 2.33, 2.33], "H21–Ti(s)": [2.05]}, "own_bonds_Å": {"Ti1–C2": 2.41, "Ti1–C4": 2.38, "C2–C4": 1.45, "Ti1–C6": 2.37, "C4–C6": 1.41, "Ti1–C8": 2.37, "C6–C8": 1.43, "Ti1–C10": 2.38, "C2–C10": 1.45, "C8–C10": 1.41, "Ti1–C12": 2.42, "Ti1–C14": 2.26, "C12–C14": 1.44, "Ti1–C16": 2.26, "C14–C16": 1.42, "Ti1–C18": 2.42, "C16–C18": 1.44, "C12–C20": 1.54, "C18–C20": 1.54, "C20–H21": 1.15}, "bader_charge_e": -1.08, "bader_charges_e": {"Ti1": 1.46, "C2": -0.41, "C4": -0.15, "C6": -0.14, "C8": -0.14, "C10": -0.16, "C12": -0.4, "C14": -0.14, "C16": -0.14, "C18": -0.4, "C20": -0.5}, "work_function_eV": {"clean": 4.54, "with_it": 3.72}, "d_band_centre_of_the_bonded_atoms_when_clean_eV": 0.95, "moment_of_the_cell_μB": {"clean": 1.9, "with_it": 1.32}, "largest_move_of_a_slab_atom_Å": 0.37, "wavenumbers_cm-1": "1116i 56 90 91 151 163 192 230 259 263 280 298 308 329 355 393 546 555 580 588 614 701 730 733 774 778 792 817 826 833 840 845 855 880 893 998 1027 1031 1034 1037 1047 1056 1107 1164 1170 1219 1271 1287 1337 1339 1382 1387 1399 1474 2415 2823 2824 3110 3112 3127 3135 3140 3148", "structure_Å": "Ti1 0.00 0.00 2.10; C2 -2.08 -1.20 2.06; H3 -3.25 -1.88 1.45; C4 -1.13 -1.97 2.83; H5 -0.75 -2.95 2.53; C6 -0.74 -1.25 3.97; H7 -0.05 -1.59 4.74; C8 -1.45 -0.01 3.97; H9 -1.40 0.76 4.74; C10 -2.27 0.01 2.82; H11 -2.92 0.83 2.53; C12 1.27 2.06 2.11; H13 1.05 3.14 1.98; C14 1.13 1.46 3.41; H15 0.61 1.91 4.25; C16 1.83 0.24 3.41; H17 1.96 -0.44 4.25; C18 2.42 0.06 2.11; H19 3.25 -0.67 1.98; C20 2.50 1.44 1.41; H21 3.45 1.99 1.75; Ti(s) 2.49 -0.38 -0.04; Ti(s) 0.92 2.34 -0.04; Si(s) -0.01 -0.01 -0.37; Ti(s) -2.33 -1.35 -0.06; Ti(s) 3.93 2.27 -0.23"}}, "doubts": ["Some of these results are doubtful; see the notes after them."], "notes_on_the_results": {"doubts": ["TiCp2* has no spin in r²SCAN+rVV10, which would make the slab a stronger magnet. Its energy includes rev-vdW-DF2's change with spin less the clean slab's, of -0.03 eV.", "TiCp2* had the program's warning on its electronic state: unconfirmed state.", "Ti(cyclo[CCHCHCHCH])(Cp)* has no spin in r²SCAN+rVV10, which would make the slab a stronger magnet. Its energy includes rev-vdW-DF2's change with spin less the clean slab's, of -0.04 eV.", "Ti(cyclo[CCHCHCHCH])(Cp)* had the program's warning on its electronic state: changed order, unconfirmed state.", "Ti(cyclo[CCHCHCHCH])(Cp)* has a ring that lies on the slab, and holds its Ti by only one carbon, so it's well on the way to splitting.", "H* has no spin in r²SCAN+rVV10, which would make the slab a stronger magnet. Its energy includes rev-vdW-DF2's change with spin less the clean slab's, of -0.03 eV.", "H* had the program's warning on its electronic state: changed order, unconfirmed state.", "The top has no spin in r²SCAN+rVV10, which would make the slab a stronger magnet. Its energy includes rev-vdW-DF2's change with spin less the clean slab's, of 0.00 eV.", "The top had the program's warning on its electronic state: unconfirmed state."]}, "run_times": ["a search for a fragment's poses with the learned potential PET-MAD (111 atoms): 1,216 s on 16 vCPUs (Intel Xeon).", "a search for a step's saddles with the learned potential PET-MAD (111 atoms): 1,274 s on 16 vCPUs (Intel Xeon).", "rev-vdW-DF2 search for a saddle and its ends in our DFT code, with the learned potential PET-MAD choosing the steps, 2 runs (111 atoms): 1,700 to 2,499 s each on 16 vCPUs (AMD EPYC).", "rev-vdW-DF2 relaxation of a slab in our DFT code (90 atoms): 550 s on 16 vCPUs (Intel Xeon).", "rev-vdW-DF2 single point on a slab in our DFT code, with a search for lower electronic states, 5 runs (90 to 111 atoms): 29 to 4,233 s each on 16 vCPUs (AMD EPYC, Intel Xeon).", "r²SCAN+rVV10 single point on a slab in our DFT code, with a search for lower electronic states, 2 runs (90 to 111 atoms): 197 to 279 s each on 16 vCPUs (AMD EPYC, Intel Xeon).", "optB88-vdW single point on a slab in our DFT code, with a search for lower electronic states, 2 runs (90 to 111 atoms): 899 to 1,746 s each on 16 vCPUs (AMD EPYC, Intel Xeon).", "RPBE single point on a slab in our DFT code, with a search for lower electronic states, 2 runs (90 to 111 atoms): 909 to 1,398 s each on 16 vCPUs (AMD EPYC, Intel Xeon).", "searches for saddles and their ends with a learned potential, and not DFT (111 atoms): 19 s on one shared H100.", "rev-vdW-DF2 force constants of an adsorbate by finite differences in our DFT code, 4 runs (111 atoms): 1,239 to 3,745 s each on 16 vCPUs (AMD EPYC, Intel Xeon)."]}